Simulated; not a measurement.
{"formula": "Ir2ZnSi", "space_group": "Cmcm", "property": "plasma frequency and Fermi velocity", "method": {"name": "r²SCAN", "program": "Our DFT code and BoltzTraP2 26.3.1", "known_error": "In our tests on 28 metals, its plasma frequencies missed the measured ones by 13% in the median and were mostly too high, most of all in the magnets Fe and FeSn, at 1.7 and 2.6 times the measured."}, "notes": ["BoltzTraP2 interpolated the bands from 816 irreducible k-points. The sums over the Fermi surface are at 300 K, without spin–orbit coupling. The plasma frequency is Drude's, unscreened. All electrons are taken to have one mean free path λ, which isn't calculated. Correlations that make electrons heavier are left out."], "caution": "The crystal's structure or ground state is in some doubt; see the notes after the results.", "values": {"plasma_frequency_eV": 5.43, "rms_fermi_velocity_1e5_m_per_s": 5.91, "resistivity_times_mean_free_path_1e-16_ohm_m2": 11.1, "lowest_plasma_frequency_eV": 2.88, "highest_plasma_frequency_eV": 6.43, "resistivity_times_mean_free_path_along_best_axis_1e-16_ohm_m2": 7.79, "resistivity_times_mean_free_path_along_worst_axis_1e-16_ohm_m2": 32.0}, "structure": {"cell": {"a": 2.908, "b": 10.643, "c": 7.085}, "sites": [["Ir", "8f", 0, 0.1317, 0.025], ["Zn", "4c", 0, 0.4776, 0.25], ["Si", "4c", 0, 0.7383, 0.25]], "relaxed_in": "r²SCAN", "starting_structure": "a calculated one from the Alexandria database"}, "ground_state": {"method": "r²SCAN", "program": "our DFT code", "energy_above_hull_meV_per_atom": 84, "magnetic_order": "none"}, "repeats": [{"of": "a sum over the Fermi surface", "report": ["Fermi surface at 300 K, on the structure that our DFT code relaxed, by BoltzTraP2 on VASP's bands in r²SCAN without spin–orbit coupling.", "The plasma frequency is 6.45 eV along a, 6.18 along c and 2.86 along b, with a root mean square of 5.41. The root-mean-square velocity is 5.90 × 10⁵ m/s. On its own k-mesh and at 300 K, this sum has 0.44 states per eV and atom at the Fermi level.", "With one mean free path for all electrons, the resistivity times that path is 7.76 × 10⁻¹⁶ Ω m² along a, 9.12 along c and 32.0 along b, with a harmonic mean of 11.1.", "Each run chooses its own uniform k-mesh, which here has 15,000 points, so part of any difference from another run may be the mesh's."], "run_times": {"this_calculation": ["BoltzTraP2, band interpolation and Boltzmann transport, 4 runs (8 atoms, 6 bands): from 8 s (816 irreducible k-points) to 25 s (2,144 irreducible k-points) on 4 vCPUs (AMD EPYC), summing to 51 s."]}}], "notes_on_the_results": {"notes": ["The plasma frequency is 6.43 eV along a, 6.22 along c and 2.88 along b, with a root mean square of 5.43. On their own k-mesh, these sums have 0.44 states per eV and atom at the Fermi level.", "The resistivity times λ is 7.79 × 10⁻¹⁶ Ω m² along a, 8.98 along c and 32.0 along b, with a harmonic mean of 11.1.", "The remaining notes are on the crystal's structure and ground state.", "Another structure of this formula, one from Alexandria in space group P4/mmm, lies 40 meV per atom below the crystal."]}, "run_times": {"this_property": ["Our DFT code, r²SCAN single point with band energies (8 atoms, 432 k-points, bands at 144 k-points): 15 s on 4 vCPUs (Intel Xeon).", "Our DFT code, r²SCAN single point with band energies, 4 runs (8 atoms, 432 k-points): from 9 s (bands at 816 k-points) to 25 s (bands at 320 k-points) on 16 vCPUs, summing to 55 s.", "BoltzTraP2, band interpolation and Boltzmann transport, 3 runs (8 atoms, 6 bands): from 8 s (144 irreducible k-points) to 9 s (816 irreducible k-points) on 4 vCPUs (Intel Xeon), summing to 25 s.", "Together these used 17 vCPU-minutes."]}}